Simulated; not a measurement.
{"formula": "YMg2Au2Zn2", "space_group": "R-3m", "property": "Mössbauer parameters", "of": {"nucleus": "197Au"}, "method": {"name": "r²SCAN", "program": "dft", "known_error": "Those of linear gold(I) were 11 to 38% too small, and those of square-planar gold(III) up to 1.9 mm/s off, most of all where the measured one is near zero."}, "notes": ["Spin–orbit coupling is left out, which can move the gradients at and beside Au. In our tests it moved some heavy elements' by next to nothing, and Bi's in Bi₂Se₃ by over half.", "The line was fitted to shifts from −1.47 to +2.45 mm/s, so one outside that range may be further off."], "structure": {"cell": {"a": 4.491, "c": 23.519}, "sites": [["Y", "3a", 0, 0, 0], ["Mg", "6c", 0, 0, 0.1335], ["Au", "6c", 0, 0, 0.2528], ["Zn", "6c", 0, 0, 0.408]], "relaxed_in": "r²SCAN", "starting_structure": "a calculated one from the Alexandria database"}, "values": {"sites": {"Au": {"isomer_shift_mm_per_s": null, "quadrupole_splitting_mm_per_s": 2.18, "Vzz_1e21_V_per_m2": 20.6, "asymmetry": 0, "Vzz_axis": "along c (towards a neighbouring Mg)"}}}, "ground_state": {"method": "r²SCAN", "program": "dft", "energy_above_hull_meV_per_atom": 40, "magnetic_order": "none"}, "notes_on_the_results": {"notes": ["The parameters are for atoms at rest. Velocities are for the γ ray of 77.3 keV. The splitting has the sign of eQVzz, for the ground level's tabulated quadrupole moment Q of +547 mb (Stone, IAEA, INDC(NDS)-0833, 2021).", "At Au the isomer shift comes out as +4.77 mm/s.", "By Löwdin's projections in the DFT code, Au's d orbitals hold 9.73 electrons, and dxy + dx²−y² − (dxz + dyz)/2 − dz² is −0.02, with z along the axis of Vzz. These counts move charge from anions to cations, so they compare only between sites with like neighbours, and to about 0.03 electron. A positive imbalance makes Vzz more positive, but uneven p orbitals, which aren't counted, often outweigh it.", "The isomer shift is against a source in Pt, from the density at the nucleus by a straight line that is fitted to the measured shifts of 12 sites. It misses those by nearly a fifth of their range, so the shift isn't given as a value."]}, "run_times": {"this_property": ["r²SCAN single point with electric field gradients (7 atoms, 2,916 k-points): 1.8 min on 4 vCPUs (Intel Xeon).", "r²SCAN single point with electric field gradients on a coarser k-mesh as a check (7 atoms, 1,372 k-points): 49 s on 4 vCPUs (Intel Xeon).", "r²SCAN single point (7 atoms, 784 k-points): 20 s on 4 vCPUs (AMD EPYC).", "Together these used 12 vCPU-minutes."]}}